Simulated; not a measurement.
{"formula": "In5SnBi", "space_group": "P4/mmm", "property": "electric field gradients and quadrupole couplings", "method": {"name": "r²SCAN", "program": "dft", "known_error": "In our tests on 74 crystals, 83 quadrupole couplings of various elements lay typically 10% from the measured ones, and within 25% four times in five, though small ones can be far off."}, "notes": ["The gradients are for atoms at rest. Vzz is the tensor's principal value of largest size. A coupling is the size of eQVzz/h, for the isotope's tabulated quadrupole moment Q (Stone, IAEA, INDC(NDS)-0833, 2021, and for Bi arXiv:2503.19488). A site's number counts its element's sites in the structure's order. The gradients are calculated with harder PAW data than usual, which can change the gradients at elements other than Bi by about a tenth.", "Spin–orbit coupling is left out, which can move the gradients at and beside In, Sn and Bi. In our tests it moved some heavy elements' by next to nothing, and Bi's in Bi₂Se₃ by over half.", "The remaining notes are on the crystal's structure and ground state.", "r²SCAN puts grey tin, the reference for Sn, about 0.1 eV per atom too far below white tin, the metal (against the real difference in Mehl et al., arXiv:2010.07168). So a metal's formation energy can be about 0.1 eV too high for each Sn atom, as our fit to measured intermetallics also finds, with a wide scatter. That changes its energy above the hull only where elemental Sn is a competing phase."], "caution": "Some of these results are doubtful; see the notes after them.", "structure": {"cell": {"a": 4.5, "c": 9.942}, "sites": [["In", "1a", 0, 0, 0], ["In", "4i", 0, 0.5, 0.2644], ["Sn", "1c", 0.5, 0.5, 0], ["Bi", "1d", 0.5, 0.5, 0.5]], "relaxed_in": "r²SCAN", "starting_structure": "a calculated one from the Alexandria database"}, "values": {"sites": {"In1": {"Vzz_1e21_V_per_m2": 7.3, "asymmetry": 0.0, "isotope": "115In", "quadrupole_coupling_size_MHz": 136, "highest_NQR_line_MHz": 22.7}, "In2": {"Vzz_1e21_V_per_m2": 3.91, "asymmetry": 0.83, "isotope": "115In", "quadrupole_coupling_size_MHz": 73.1, "highest_NQR_line_MHz": 11.5}, "Sn": {"Vzz_1e21_V_per_m2": 5.9, "asymmetry": 0.0}, "Bi": {"Vzz_1e21_V_per_m2": 26.0, "asymmetry": 0.0, "Vzz_axis": "along c", "isotope": "209Bi", "quadrupole_coupling_size_MHz": 265, "highest_NQR_line_MHz": 44.2}}}, "ground_state": {"method": "r²SCAN", "program": "dft", "energy_above_hull_meV_per_atom": 88, "magnetic_order": "none"}, "notes_on_the_results": {"notes": ["By Löwdin's projections, Bi's p orbital along the axis of Vzz holds 0.94 electrons, and the two across it 1.08 each on average. These counts move charge from anions to cations, so they compare only between sites with like neighbours, and to about 0.03 electron. In our tests an imbalance of under 0.2 electron followed the gradient poorly.", "At In1, In2 and Sn, a coarser mesh of k-points may change the gradient by up to a quarter, or by 0.04 × 10²¹ V/m² where it is small.", "Where the asymmetry is near 1, Vzz's sign and axis say little."]}, "run_times": {"this_property": ["r²SCAN single point with electric field gradients (7 atoms, 1,960 k-points, 800 eV cutoff): 32 s on 16 vCPUs (AMD EPYC).", "r²SCAN single point with electric field gradients (7 atoms, 968 k-points, 800 eV cutoff): 53 s on 4 vCPUs (AMD EPYC).", "r²SCAN single point (7 atoms, 432 k-points): 12 s on 4 vCPUs (AMD EPYC).", "Together these used 13 vCPU-minutes."]}}